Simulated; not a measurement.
{"formula": "Ba2AlTaO6", "space_group": "Fm-3m", "property": "phonon spectrum", "method": {"name": "harmonic phonons by finite displacements in r²SCAN", "program": "The DFT code for the forces and phonopy 4.13 for the interpolation, with our own scripts for the force constants and sums", "known_error": "In our tests of r²SCAN on insulators without moments, the highest optical frequency at Γ, without any longitudinal shift, was typically 1.3% from the measured one (91 crystals) and the entropy at 298 K 1.2% (62), with nine in ten within about 6 and 4%, but one soft polar mode was 30% too low."}, "notes": ["The force constants are from frozen waves at 8 distinct wavevectors, on a superlattice that is at least 22 Å across.", "The LO–TO splitting is from Born charges and ε∞ found by perturbation theory with r²SCAN.", "The sums over the modes are given whether or not the crystal survives to each temperature, and leave out anharmonicity and thermal expansion.", "An instability between the calculated wavevectors could be missed, as could a weak one to a uniform strain.", "The Debye temperature is that of a Debye spectrum with the same mean frequency, and can lie far from the usual one, which rests on the sound waves.", "The dispersion's lines are in the reciprocal axes of the conventional cell, and run from Γ up to the wave that doubles the primitive cell. At ζ = 0 the longitudinal modes have their shift for that direction.", "The values leave out spin–orbit coupling.", "The remaining notes are on the crystal's structure and ground state.", "In a wide-gap oxide of Ti, V, Nb, Ta, Mo or W, the gap in r²SCAN is typically 0 to 15% below the measured edge of absorption, by our tests.", "With spin–orbit coupling a gap in r²SCAN is usually too narrow, so it needn't be nearer the real one than the gap without."], "structure": {"cell": {"a": 7.974}, "sites": [["Ba", "8c", 0.25, 0.25, 0.25], ["Al", "4a", 0, 0, 0], ["Ta", "4b", 0.5, 0.5, 0.5], ["O", "24e", 0.2479, 0, 0]], "relaxed_in": "r²SCAN", "starting_structure": "a calculated one from the Alexandria database"}, "values": {"has_imaginary_modes": false, "highest_frequency_cm-1": 782, "optical_frequencies_at_gamma_cm-1": [141, 141, 141, 163, 163, 163, 209, 209, 209, 266, 266, 266, 324, 324, 324, 349, 349, 349, 452, 452, 452, 479, 479, 564, 564, 564, 782], "frequencies_at_zone_boundary_cm-1": {"L": [91, 91, 110, 118, 118, 132, 177, 177, 192, 252, 252, 276, 278, 292, 292, 331, 356, 356, 392, 392, 414, 414, 442, 442, 479, 536, 580, 580, 709, 756], "X": [99, 99, 116, 117, 117, 159, 164, 164, 165, 231, 277, 290, 290, 300, 300, 356, 356, 359, 380, 380, 415, 415, 446, 490, 496, 550, 550, 586, 685, 747]}, "dispersion_cm-1": {"(ζ, 0, 0)": {"ζ = 0": [0, 0, 0, 141, 141, 141, 163, 163, 167, 209, 209, 209, 266, 266, 324, 324, 324, 342, 349, 349, 452, 452, 452, 479, 479, 531, 564, 564, 669, 782], "ζ = 1/2": [77, 77, 113, 125, 125, 129, 165, 165, 182, 221, 250, 250, 286, 286, 302, 339, 339, 343, 361, 361, 438, 438, 449, 475, 485, 557, 557, 566, 678, 769], "ζ = 1": [99, 99, 116, 117, 117, 159, 164, 164, 165, 231, 277, 290, 290, 300, 300, 356, 356, 359, 380, 380, 415, 415, 446, 490, 496, 550, 550, 586, 685, 747]}, "(ζ, ζ, 0)": {"ζ = 0": [0, 0, 0, 141, 141, 141, 163, 163, 167, 209, 209, 209, 266, 266, 324, 324, 324, 342, 349, 349, 452, 452, 452, 479, 479, 531, 564, 564, 669, 782], "ζ = 1/2": [79, 94, 115, 115, 129, 138, 165, 177, 185, 252, 254, 262, 288, 309, 311, 315, 351, 365, 370, 387, 413, 430, 436, 472, 475, 550, 560, 580, 700, 756], "ζ = 1": [99, 99, 116, 117, 117, 159, 164, 164, 165, 231, 277, 290, 290, 300, 300, 356, 356, 359, 380, 380, 415, 415, 446, 490, 496, 550, 550, 586, 685, 747]}, "(ζ, ζ, ζ)": {"ζ = 0": [0, 0, 0, 141, 141, 141, 163, 163, 167, 209, 209, 209, 266, 266, 324, 324, 324, 342, 349, 349, 452, 452, 452, 479, 479, 531, 564, 564, 669, 782], "ζ = 1/4": [59, 59, 111, 125, 133, 133, 165, 170, 170, 232, 233, 233, 281, 281, 312, 340, 349, 349, 351, 351, 442, 442, 460, 460, 465, 535, 573, 573, 685, 773], "ζ = 1/2": [91, 91, 110, 118, 118, 132, 177, 177, 192, 252, 252, 276, 278, 292, 292, 331, 356, 356, 392, 392, 414, 414, 442, 442, 479, 536, 580, 580, 709, 756]}}, "density_of_states": {"bin_width_cm-1": 40, "percent_of_modes": [0, 1, 12, 7, 10, 2, 7, 10, 10, 7, 6, 9, 2, 4, 6, 0, 0, 3, 2, 1]}, "mean_frequency_cm-1": 334, "mean_frequency_by_element_cm-1": {"Ba": 131, "Al": 343, "Ta": 185, "O": 425}, "debye_temperature_of_the_mean_frequency_K": 641, "widest_gap_cm-1": 83, "branch_groups": [{"branches": 9, "range_cm-1": [0, 195], "kinetic_energy_percent": {"Ba": 65, "Ta": 28}}, {"branches": 16, "range_cm-1": [209, 496], "kinetic_energy_percent": {"O": 81, "Al": 15}}, {"branches": 3, "range_cm-1": [531, 586], "kinetic_energy_percent": {"O": 87, "Al": 10}}, {"branches": 1, "range_cm-1": [669, 709], "kinetic_energy_percent": {"O": 95}}, {"branches": 1, "range_cm-1": [739, 782], "kinetic_energy_percent": {"O": 99}}], "zero_point_energy_meV_per_atom": 62.1, "vibrational_free_energy_meV_per_atom": {"50 K": 62, "100 K": 60, "200 K": 51, "298 K": 34, "600 K": -55, "1000 K": -229}, "vibrational_entropy_J_per_K_mol_atoms": {"50 K": 1.2, "100 K": 4.8, "200 K": 13.0, "298 K": 20.2, "600 K": 35.4, "1000 K": 47.6}, "isochoric_heat_capacity_J_per_K_mol_atoms": {"50 K": 2.9, "100 K": 8.1, "200 K": 15.9, "298 K": 19.7, "600 K": 23.4, "1000 K": 24.3}, "isochoric_specific_heat_at_298_K_J_per_g_K": 0.34, "mean_on_site_force_constant_N_per_m": {"Ba": 157, "Al": 204, "Ta": 487, "O": 191}, "rms_displacement_along_one_axis_at_298_K_Å": {"Ba": 0.065, "Al": 0.064, "Ta": 0.05, "O": 0.07}, "rms_displacement_along_one_axis_at_0_K_Å": {"Ba": 0.032, "Al": 0.045, "Ta": 0.025, "O": 0.053}}, "ground_state": {"method": "r²SCAN", "program": "dft", "energy_above_hull_meV_per_atom": 0, "magnetic_order": "none"}, "notes_on_the_results": {"notes": ["The optical frequencies at Γ are without the shift of the longitudinal modes, which takes none above the highest.", "The zone's boundary is listed only where a wave doubles the cell. The softest mode there has 60% of its kinetic energy on Ba and 33% on Ta, and moves the atoms mostly across the wavevector. Ba moves furthest."]}, "run_times": {"this_property": ["r²SCAN single point, 13 runs: from 7 s (10 atoms, 4×4×4 k-mesh) to 20 s (20 atoms, 32 k-points) on 4 vCPUs (AMD EPYC), summing to 3.1 min.", "r²SCAN single point, 25 runs (40 atoms, 16 k-points): 10 to 15 s each on 16 vCPUs (AMD EPYC), summing to 5.3 min.", "r²SCAN DFPT permittivity and Born charges with their ground state (10 atoms, 4×4×4 k-mesh, further k-points of its own for the field's response): 13 s on 4 vCPUs (AMD EPYC).", "phonopy, phonon spectrum and thermal properties from given force constants (10 atoms): 4 s on 4 vCPUs (AMD EPYC).", "phonopy, phonon density of states from given force constants (10 atoms): 3 s on 4 vCPUs (AMD EPYC).", "phonopy, phonon dispersion from given force constants (10 atoms): 3 s on 4 vCPUs (AMD EPYC).", "Together these used 99 vCPU-minutes."]}}